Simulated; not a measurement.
{"series": "A free film of brookite (Pbca) TiO2 with (210) faces, at its crystal's own lattice, bare", "what_changes": "the thickness", "about": "These values are gathered from the members' own records, and the series may have further members that aren't given here. A pair of members is compared in the methods that have both. The methods disagree on it if two put it in opposite orders, each by more than any stated margin, and it's otherwise too close to tell if one is within that margin. Signs are counted likewise. A percentage is null where the mean size is within the margin. Agreement between methods doesn't show that they're right.", "quantities": [{"quantity": "the mean surface energy of its two faces, in J/m²", "methods_and_checks": ["Single points, in VASP unless another code is named, on r²SCAN+rVV10 structures that the learned potential PET-MAD searched, at 0 K with static nuclei. One-shot HSE06 is HSE06's energy and levels on r²SCAN+rVV10's orbitals, without self-consistency. r²SCAN+rVV10's bare surface energies, as means over Wulff shapes, against 17 measured on oxides, nearly all by calorimetry on powders: 28% off on average (our mark is 25%), and 7 are too large in size; the changes between them are 79% off (mark 50%), and 37 of 49 go the right way. This missed our marks. The measurements disagree too: monoclinic ZrO2 has 3.45 J/m² by its heat of solution (Radha et al., 2009), and 1.93 by that of adsorbing water (Drazin and Castro, 2015). r²SCAN+rVV10's shifts of the outer atoms, against 18 from diffraction on TiO2, Al2O3, MgO and ZnO: 64% off on average (our mark is 40%), and 12 are too large in size; 16 of 18 have the right sign. This missed our marks. A search with twice the effort, from another seed, found a lower form, by over 0.02 J/m², in 0 of 40 bare films that keep their phase. The largest gain was 0.00 J/m², or 0% of their mean surface energy. The records give the forms so found, but a film with no such start may have missed as much."], "members": [{"member": "2 layers", "r²SCAN+rVV10": 0.99, "r²SCAN": 0.793, "PBEsol": 0.683, "LDA": 0.864, "one-shot HSE06": 0.65}, {"member": "3 layers", "r²SCAN+rVV10": 1.073, "r²SCAN": 0.87, "PBEsol": 0.757, "LDA": 0.938, "one-shot HSE06": 0.729}, {"member": "4 layers", "r²SCAN+rVV10": 1.108, "r²SCAN": 0.905, "PBEsol": 0.789, "LDA": 0.965, "one-shot HSE06": 0.765}, {"member": "5 layers", "r²SCAN+rVV10": 1.122, "r²SCAN": 0.919, "PBEsol": 0.803, "LDA": 0.978, "one-shot HSE06": 0.781}, {"member": "6 layers", "r²SCAN+rVV10": 1.128, "r²SCAN": 0.925, "PBEsol": 0.809, "LDA": 0.984, "one-shot HSE06": 0.788}], "agreement": {"margin": 0.02, "all methods": {"on_each_member's_sign": {"agree": 5, "disagree": 0}, "on_each_pair's_order": {"agree": 7, "disagree": 0, "too_close_to_tell": 3}}, "r²SCAN against r²SCAN+rVV10": {"on_each_member's_sign": {"agree": 5, "disagree": 0}, "on_each_pair's_order": {"agree": 7, "disagree": 0, "too_close_to_tell": 3}, "mean_difference": -0.202, "mean_absolute_difference_as_percent_of_the_mean_size": 18.6, "mean_absolute_difference_in_changes_between_members_as_percent_of_their_mean_size": 3.7}, "PBEsol against r²SCAN+rVV10": {"on_each_member's_sign": {"agree": 5, "disagree": 0}, "on_each_pair's_order": {"agree": 7, "disagree": 0, "too_close_to_tell": 3}, "mean_difference": -0.316, "mean_absolute_difference_as_percent_of_the_mean_size": 29.1, "mean_absolute_difference_in_changes_between_members_as_percent_of_their_mean_size": 8.3}, "LDA against r²SCAN+rVV10": {"on_each_member's_sign": {"agree": 5, "disagree": 0}, "on_each_pair's_order": {"agree": 7, "disagree": 0, "too_close_to_tell": 3}, "mean_difference": -0.138, "mean_absolute_difference_as_percent_of_the_mean_size": 12.8, "mean_absolute_difference_in_changes_between_members_as_percent_of_their_mean_size": 13.8}, "one-shot HSE06 against r²SCAN+rVV10": {"on_each_member's_sign": {"agree": 5, "disagree": 0}, "on_each_pair's_order": {"agree": 7, "disagree": 0, "too_close_to_tell": 3}, "mean_difference": -0.342, "mean_absolute_difference_as_percent_of_the_mean_size": 31.5, "mean_absolute_difference_in_changes_between_members_as_percent_of_their_mean_size": 3.4}}}, {"quantity": "the film's energy over the compound's usual crystal, in meV per cation", "methods_and_checks": ["Single points, in VASP unless another code is named, on r²SCAN+rVV10 structures that the learned potential PET-MAD searched, at 0 K with static nuclei. One-shot HSE06 is HSE06's energy and levels on r²SCAN+rVV10's orbitals, without self-consistency. r²SCAN+rVV10's bare surface energies, as means over Wulff shapes, against 17 measured on oxides, nearly all by calorimetry on powders: 28% off on average (our mark is 25%), and 7 are too large in size; the changes between them are 79% off (mark 50%), and 37 of 49 go the right way. This missed our marks. The measurements disagree too: monoclinic ZrO2 has 3.45 J/m² by its heat of solution (Radha et al., 2009), and 1.93 by that of adsorbing water (Drazin and Castro, 2015). r²SCAN+rVV10's shifts of the outer atoms, against 18 from diffraction on TiO2, Al2O3, MgO and ZnO: 64% off on average (our mark is 40%), and 12 are too large in size; 16 of 18 have the right sign. This missed our marks. A search with twice the effort, from another seed, found a lower form, by over 0.02 J/m², in 0 of 40 bare films that keep their phase. The largest gain was 0.00 J/m², or 0% of their mean surface energy. The records give the forms so found, but a film with no such start may have missed as much."], "members": [{"member": "2 layers", "r²SCAN+rVV10": 547.4, "r²SCAN": 422.0, "PBEsol": 346.2, "LDA": 459.7, "one-shot HSE06": 327.1}, {"member": "3 layers", "r²SCAN+rVV10": 391.2, "r²SCAN": 301.3, "PBEsol": 244.9, "LDA": 324.1, "one-shot HSE06": 233.7}, {"member": "4 layers", "r²SCAN+rVV10": 299.4, "r²SCAN": 228.7, "PBEsol": 182.4, "LDA": 242.8, "one-shot HSE06": 174.9}, {"member": "5 layers", "r²SCAN+rVV10": 239.5, "r²SCAN": 180.4, "PBEsol": 140.7, "LDA": 190.9, "one-shot HSE06": 135.1}, {"member": "6 layers", "r²SCAN+rVV10": 198.0, "r²SCAN": 146.6, "PBEsol": 111.4, "LDA": 155.0, "one-shot HSE06": 106.7}], "agreement": {"margin": 3.0, "all methods": {"on_each_member's_sign": {"agree": 5, "disagree": 0}, "on_each_pair's_order": {"agree": 10, "disagree": 0}}, "r²SCAN against r²SCAN+rVV10": {"on_each_member's_sign": {"agree": 5, "disagree": 0}, "on_each_pair's_order": {"agree": 10, "disagree": 0}, "mean_difference": -79.3, "mean_absolute_difference_as_percent_of_the_mean_size": 23.7, "mean_absolute_difference_in_changes_between_members_as_percent_of_their_mean_size": 21.0}, "PBEsol against r²SCAN+rVV10": {"on_each_member's_sign": {"agree": 5, "disagree": 0}, "on_each_pair's_order": {"agree": 10, "disagree": 0}, "mean_difference": -130.0, "mean_absolute_difference_as_percent_of_the_mean_size": 38.8, "mean_absolute_difference_in_changes_between_members_as_percent_of_their_mean_size": 32.5}, "LDA against r²SCAN+rVV10": {"on_each_member's_sign": {"agree": 5, "disagree": 0}, "on_each_pair's_order": {"agree": 10, "disagree": 0}, "mean_difference": -60.6, "mean_absolute_difference_as_percent_of_the_mean_size": 18.1, "mean_absolute_difference_in_changes_between_members_as_percent_of_their_mean_size": 12.7}, "one-shot HSE06 against r²SCAN+rVV10": {"on_each_member's_sign": {"agree": 5, "disagree": 0}, "on_each_pair's_order": {"agree": 10, "disagree": 0}, "mean_difference": -140.0, "mean_absolute_difference_as_percent_of_the_mean_size": 41.7, "mean_absolute_difference_in_changes_between_members_as_percent_of_their_mean_size": 36.6}}}, {"quantity": "the film's gap, in eV", "methods_and_checks": ["Single points, in VASP unless another code is named, on r²SCAN+rVV10 structures that the learned potential PET-MAD searched, at 0 K with static nuclei. One-shot HSE06 is HSE06's energy and levels on r²SCAN+rVV10's orbitals, without self-consistency. The crystals' ionisation energies in HSE06, one-shot or self-consistent, against 9 from photoemission on oxides and GaN: 7% off on average (our mark is 10%), and 3 are too large in size; the changes between them are 71% off (mark 50%), and 24 of 27 go the right way. This missed our marks. A search with twice the effort, from another seed, found a lower form, by over 0.02 J/m², in 0 of 40 bare films that keep their phase. The largest gain was 0.00 J/m², or 0% of their mean surface energy. The records give the forms so found, but a film with no such start may have missed as much. One-shot gaps are wider than self-consistent ones by 10% in TiO2, 32% in CeO2, and within 5% of them in our other compounds that had both."], "members": [{"member": "2 layers", "r²SCAN+rVV10": 3.34, "one-shot HSE06": 4.92}, {"member": "3 layers", "r²SCAN+rVV10": 2.95, "one-shot HSE06": 4.49}, {"member": "4 layers", "r²SCAN+rVV10": 2.73, "one-shot HSE06": 4.26}, {"member": "5 layers", "r²SCAN+rVV10": 2.65, "one-shot HSE06": 4.18}, {"member": "6 layers", "r²SCAN+rVV10": 2.63, "one-shot HSE06": 4.16}], "agreement": {"margin": 0.05, "one-shot HSE06 against r²SCAN+rVV10": {"on_each_member's_sign": {"agree": 5, "disagree": 0}, "on_each_pair's_order": {"agree": 9, "disagree": 0, "too_close_to_tell": 1}, "mean_difference": 1.54, "mean_absolute_difference_as_percent_of_the_mean_size": 53.9, "mean_absolute_difference_in_changes_between_members_as_percent_of_their_mean_size": 6.4}}}, {"quantity": "the crystal's ionisation energy through the film's faces, as their mean, in eV", "methods_and_checks": ["Single points, in VASP unless another code is named, on r²SCAN+rVV10 structures that the learned potential PET-MAD searched, at 0 K with static nuclei. One-shot HSE06 is HSE06's energy and levels on r²SCAN+rVV10's orbitals, without self-consistency. The crystals' ionisation energies in HSE06, one-shot or self-consistent, against 9 from photoemission on oxides and GaN: 7% off on average (our mark is 10%), and 3 are too large in size; the changes between them are 71% off (mark 50%), and 24 of 27 go the right way. This missed our marks. A search with twice the effort, from another seed, found a lower form, by over 0.02 J/m², in 0 of 40 bare films that keep their phase. The largest gain was 0.00 J/m², or 0% of their mean surface energy. The records give the forms so found, but a film with no such start may have missed as much. One-shot gaps are wider than self-consistent ones by 10% in TiO2, 32% in CeO2, and within 5% of them in our other compounds that had both."], "members": [{"member": "2 layers", "r²SCAN+rVV10": 7.29, "one-shot HSE06": 7.97}, {"member": "3 layers", "r²SCAN+rVV10": 7.52, "one-shot HSE06": 8.2}, {"member": "4 layers", "r²SCAN+rVV10": 7.52, "one-shot HSE06": 8.21}, {"member": "5 layers", "r²SCAN+rVV10": 7.54, "one-shot HSE06": 8.23}, {"member": "6 layers", "r²SCAN+rVV10": 7.53, "one-shot HSE06": 8.22}], "agreement": {"margin": 0.05, "one-shot HSE06 against r²SCAN+rVV10": {"on_each_member's_sign": {"agree": 5, "disagree": 0}, "on_each_pair's_order": {"agree": 4, "disagree": 0, "too_close_to_tell": 6}, "mean_difference": 0.686, "mean_absolute_difference_as_percent_of_the_mean_size": 9.2, "mean_absolute_difference_in_changes_between_members_as_percent_of_their_mean_size": 5.9}}}, {"quantity": "the mean surface stress, in N/m", "methods_and_checks": ["Single points, in VASP unless another code is named, on r²SCAN+rVV10 structures that the learned potential PET-MAD searched, at 0 K with static nuclei. One-shot HSE06 is HSE06's energy and levels on r²SCAN+rVV10's orbitals, without self-consistency. It hasn't been checked against measurements. A search with twice the effort, from another seed, found a lower form, by over 0.02 J/m², in 0 of 40 bare films that keep their phase. The largest gain was 0.00 J/m², or 0% of their mean surface energy. The records give the forms so found, but a film with no such start may have missed as much."], "members": [{"member": "2 layers", "r²SCAN+rVV10": -1.28}, {"member": "3 layers", "r²SCAN+rVV10": -1.36}, {"member": "4 layers", "r²SCAN+rVV10": -1.49}, {"member": "5 layers", "r²SCAN+rVV10": -1.44}, {"member": "6 layers", "r²SCAN+rVV10": -1.36}]}]}